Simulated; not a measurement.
{"formula": "Be2(BO3)(OH)·H2O", "space_group": "P1", "property": "phonon spectrum", "method": {"name": "harmonic phonons by finite displacements in r²SCAN+rVV10", "program": "The DFT code for the forces and phonopy 4.13 for the interpolation, with our own scripts for the force constants and sums", "known_error": "In our tests of r²SCAN on insulators without moments, the highest optical frequency at Γ, without any longitudinal shift, was typically 1.3% from the measured one (91 crystals) and the entropy at 298 K 1.2% (62), with nine in ten within about 6 and 4%, but one soft polar mode was 30% too low."}, "notes": ["The force constants are from frozen waves at 20 distinct wavevectors, on a superlattice that is at least 13 Å across.", "The LO–TO splitting is from Born charges and ε∞ found by perturbation theory with r²SCAN.", "The optical frequencies at Γ are without the shift of the longitudinal modes.", "The sums over the modes are given whether or not the crystal survives to each temperature, and leave out anharmonicity and thermal expansion.", "An instability between the calculated wavevectors could be missed, as could a weak one to a uniform strain.", "The Debye temperature is that of a Debye spectrum with the same mean frequency, and can lie far from the usual one, which rests on the sound waves.", "The dispersion's lines are in the reciprocal axes of the conventional cell, and run from Γ up to the wave that doubles the primitive cell. A point with * is interpolated, which is least sure for the lowest branches, and can make a real mode imaginary. At ζ = 0 the longitudinal modes have their shift for that direction.", "Wavevectors q are in the reciprocal axes of the conventional cell.", "The remaining notes are on the crystal's structure and ground state.", "The gap in r²SCAN+rVV10 is typically 20 to 30% too narrow, by our tests."], "values": {"has_imaginary_modes": false, "highest_frequency_cm-1": 3634, "optical_frequencies_at_gamma_cm-1": [130, 142, 256, 300, 345, 360, 389, 409, 596, 653, 667, 682, 690, 750, 765, 779, 817, 827, 833, 922, 1000, 1012, 1149, 1224, 1320, 1325, 1652, 2543, 2817, 3616], "highest_longitudinal_frequency_at_gamma_cm-1": 3634, "frequencies_at_zone_boundary_cm-1": {"q = (0, 0, 1/2)": [69, 74, 130, 135, 155, 239, 273, 331, 356, 382, 433, 605, 643, 658, 684, 701, 755, 768, 804, 825, 832, 907, 942, 1000, 1012, 1181, 1225, 1320, 1328, 1657, 2546, 2848, 3621], "q = (1/2, 1/2, 1/2)": [104, 155, 195, 210, 250, 306, 331, 353, 368, 420, 444, 493, 526, 641, 692, 743, 757, 768, 780, 805, 846, 888, 949, 1006, 1067, 1175, 1195, 1370, 1422, 1631, 2709, 2815, 3622], "q = (0, 1/2, 0)": [106, 125, 187, 233, 258, 277, 290, 342, 377, 416, 438, 497, 520, 621, 692, 743, 773, 781, 793, 806, 856, 881, 961, 966, 1067, 1140, 1180, 1363, 1435, 1659, 2549, 2882, 3630], "q = (0, 1/2, 1/2)": [110, 125, 190, 194, 260, 294, 298, 350, 360, 410, 458, 492, 523, 635, 696, 738, 770, 775, 793, 816, 855, 874, 958, 976, 1082, 1130, 1181, 1368, 1414, 1662, 2549, 2880, 3629], "q = (1/2, 1/2, 0)": [112, 143, 162, 249, 280, 300, 322, 362, 370, 410, 445, 492, 509, 638, 690, 740, 760, 767, 778, 796, 851, 900, 941, 1005, 1080, 1174, 1191, 1368, 1425, 1631, 2725, 2821, 3622], "q = (1/2, 0, 0)": [118, 142, 157, 253, 287, 301, 317, 352, 374, 407, 450, 491, 522, 628, 692, 743, 749, 777, 792, 796, 855, 876, 950, 996, 1080, 1155, 1216, 1360, 1429, 1631, 2658, 2876, 3622], "q = (1/2, 0, 1/2)": [121, 148, 194, 212, 261, 297, 330, 342, 378, 417, 452, 492, 528, 633, 693, 736, 755, 778, 794, 802, 851, 875, 945, 1004, 1064, 1169, 1216, 1360, 1424, 1630, 2655, 2861, 3622]}, "dispersion_cm-1": {"(ζ, 0, 0)": {"ζ = 0": [0, 0, 0, 133, 143, 289, 301, 356, 370, 389, 409, 596, 653, 670, 683, 690, 756, 779, 789, 818, 833, 863, 937, 1001, 1057, 1151, 1224, 1320, 1417, 1652, 2635, 2873, 3619], "ζ = 1/4": [79, 112, 147, 184, 261, 297, 308, 338, 355, 403, 436, 508, 587, 668, 690, 718, 760, 777, 790, 807, 843, 867, 940, 1006, 1070, 1152, 1219, 1338, 1426, 1642, 2647, 2875, 3620], "ζ = 1/2": [118, 142, 157, 253, 287, 301, 317, 352, 374, 407, 450, 491, 522, 628, 692, 743, 749, 777, 792, 796, 855, 876, 950, 996, 1080, 1155, 1216, 1360, 1429, 1631, 2658, 2876, 3622]}, "(0, ζ, 0)": {"ζ = 0": [0, 0, 0, 130, 142, 256, 300, 347, 361, 390, 410, 596, 654, 668, 683, 690, 760, 775, 782, 820, 831, 862, 985, 1001, 1012, 1156, 1224, 1324, 1426, 1653, 2547, 2857, 3629], "ζ = 1/4*": [75, 109, 143, 183, 239, 281, 295, 318, 352, 405, 433, 508, 587, 664, 688, 728, 765, 776, 789, 813, 844, 867, 960, 995, 1053, 1146, 1202, 1342, 1433, 1656, 2549, 2870, 3630], "ζ = 1/2": [106, 125, 187, 233, 258, 277, 290, 342, 377, 416, 438, 497, 520, 621, 692, 743, 773, 781, 793, 806, 856, 881, 961, 966, 1067, 1140, 1180, 1363, 1435, 1659, 2549, 2882, 3630]}, "(0, 0, ζ)": {"ζ = 0": [0, 0, 0, 130, 143, 256, 305, 346, 360, 399, 413, 599, 653, 667, 683, 695, 751, 765, 804, 826, 833, 921, 928, 1001, 1012, 1180, 1226, 1320, 1325, 1657, 2546, 2848, 3621], "ζ = 1/4*": [41, 67, 89, 104, 184, 221, 304, 342, 356, 381, 429, 602, 647, 664, 683, 698, 750, 771, 802, 826, 833, 911, 937, 1001, 1012, 1180, 1226, 1320, 1327, 1657, 2546, 2848, 3621], "ζ = 1/2": [69, 74, 130, 135, 155, 239, 273, 331, 356, 382, 433, 605, 643, 658, 684, 701, 755, 768, 804, 825, 832, 907, 942, 1000, 1012, 1181, 1225, 1320, 1328, 1657, 2546, 2848, 3621]}}, "density_of_states": {"bin_width_cm-1": 200, "percent_of_modes": [10, 18, 11, 19, 13, 9, 5, 3, 3, 0, 0, 0, 1, 2, 3, 0, 0, 0, 3]}, "mean_frequency_cm-1": 905, "mean_frequency_by_element_cm-1": {"Be": 703, "H": 1659, "B": 942, "O": 527}, "debye_temperature_of_the_mean_frequency_K": 1737, "widest_gap_cm-1": 881, "branch_groups": [{"branches": 14, "range_cm-1": [0, 674], "kinetic_energy_percent": {"O": 76, "Be": 14}}, {"branches": 11, "range_cm-1": [682, 1093], "kinetic_energy_percent": {"Be": 36, "O": 32, "H": 26}}, {"branches": 2, "range_cm-1": [1130, 1226], "kinetic_energy_percent": {"H": 88}}, {"branches": 2, "range_cm-1": [1320, 1435], "kinetic_energy_percent": {"B": 70, "O": 26}}, {"branches": 1, "range_cm-1": [1630, 1662], "kinetic_energy_percent": {"H": 95}}, {"branches": 1, "range_cm-1": [2543, 2725], "kinetic_energy_percent": {"H": 91}}, {"branches": 1, "range_cm-1": [2815, 2898], "kinetic_energy_percent": {"H": 94}}, {"branches": 1, "range_cm-1": [3616, 3634], "kinetic_energy_percent": {"H": 94}}], "zero_point_energy_meV_per_atom": 168.4, "vibrational_free_energy_meV_per_atom": {"50 K": 168, "100 K": 168, "200 K": 164, "298 K": 157, "600 K": 112, "1000 K": 11}, "vibrational_entropy_J_per_K_mol_atoms": {"50 K": 0.4, "100 K": 1.7, "200 K": 5.3, "298 K": 9.0, "600 K": 19.1, "1000 K": 29.1}, "isochoric_heat_capacity_J_per_K_mol_atoms": {"50 K": 1.0, "100 K": 3.2, "200 K": 7.5, "298 K": 11.1, "600 K": 17.7, "1000 K": 21.1}, "isochoric_specific_heat_at_298_K_J_per_g_K": 1.09, "mean_on_site_force_constant_N_per_m": {"Be": 291, "H": 223, "B": 694, "O": 445}, "rms_displacement_along_one_axis_at_298_K_Å": {"Be": 0.081, "H": 0.153, "B": 0.074, "O": 0.094}, "rms_displacement_along_one_axis_at_0_K_Å": {"Be": 0.059, "H": 0.127, "B": 0.051, "O": 0.059}, "rms_displacement_by_axis_at_298_K_Å": {"Be": {"a": 0.07, "b": 0.071, "c": 0.099}, "H": {"a": 0.156, "b": 0.155, "c": 0.146}, "B": {"a": 0.061, "b": 0.061, "c": 0.095}, "O": {"a": 0.083, "b": 0.086, "c": 0.111}}}, "structure": {"cell": {"a": 4.413, "b": 4.427, "c": 5.241, "alpha": 91.36, "beta": 91.08, "gamma": 119.84}, "sites": [["Be", "1a", 0, 0, 0], ["Be", "1a", 0.3391, 0.678, 0.2064], ["H", "1a", 0.1253, 0.8639, 0.6099], ["H", "1a", 0.2359, 0.4684, 0.583], ["H", "1a", 0.7478, 0.8681, 0.6072], ["B", "1a", 0.6704, 0.3404, 0.0981], ["O", "1a", 0.3456, 0.6987, 0.5123], ["O", "1a", 0.3617, 0.0321, 0.1011], ["O", "1a", 0.6708, 0.6499, 0.101], ["O", "1a", 0.9797, 0.3398, 0.0917], ["O", "1a", 0.9941, 0.9798, 0.6845]], "relaxed_in": "r²SCAN+rVV10", "starting_structure": "a calculated one from the Open Quantum Materials Database"}, "ground_state": {"method": "r²SCAN+rVV10", "program": "dft", "energy_above_hull_meV_per_atom": 0, "magnetic_order": "none"}, "notes_on_the_results": {"notes": ["The zone's boundary is listed only where a wave doubles the cell. The softest mode there has 72% of its kinetic energy on O, 15% on Be and 12% on B. O moves furthest."]}, "run_times": {"this_property": ["r²SCAN+rVV10 single point, 694 runs: from 3 s (11 atoms, 256 k-points) to 44 s (44 atoms, 64 k-points) on 16 vCPUs, summing to 1.9 h.", "r²SCAN DFPT permittivity and Born charges with their ground state (11 atoms, 120 k-points, further k-points of its own for the field's response): 8 s on 16 vCPUs (AMD EPYC).", "phonopy, phonon spectrum and thermal properties from given force constants (11 atoms): 24 s on 4 vCPUs (Intel Xeon).", "phonopy, phonon density of states from given force constants (11 atoms): 10 s on 4 vCPUs (Intel Xeon).", "phonopy, phonon dispersion from given force constants (11 atoms): 1 s on 4 vCPUs (Intel Xeon).", "Together these used 31 vCPU-hours."]}}